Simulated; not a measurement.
{"material": "amorphous Sn₃₈Zn₃₄Ga₂₈ oxide", "family": "amorphous oxide semiconductors", "design": {"base": "Sn", "second": "Zn", "second_percent": 34, "third": "Ga", "third_percent": 28, "fourth": null, "fourth_percent": 0}, "nominal_atomic_percent": {"Ga": 11.11, "O": 60.32, "Sn": 15.08, "Zn": 13.49}, "method": "One cell of this glass, which learned potentials quenched from the melt and DFT then relaxed. One cell's values scatter about the glass's. Springs kept the hot anions from pairing. So fast a quench leaves more disorder than a real glass has, and the composition may really crystallise or unmix. VASP then calculated the cells in r²SCAN+rVV10 at one k-point, without spin. A cell counts as relaxed if no force is over 0.15 eV/Å. A learned potential proposes how the ions follow a strain or a field, and directions in which it slides are pinned. That can leave one cell's modulus a fifth too high. The moduli are Voigt's averages, an upper bound. Neighbours are counted within 1.32 times the cation's usual distance to its three nearest anions, and their means are over the cations. The mean bond length averages each kind of bond's median. The formation energy is from the elements' crystals and molecules, whose runs had their own cutoff and k-meshes, with no correction. The electrons' responses are plain r²SCAN's. The spectrum is of independent electrons on a finer mesh, with the empty bands raised by HSE06's shift. Tauc's line is fitted where α is 30,000 to 200,000 per cm, and no gap is given where it ends well below the cells' lowest transitions. The index is at 633 nm, from ε∞ in a finite field, with that spectrum's dispersion.", "check_against_measurements": {"summary": "Against measurements on dense films and bulk glasses of oxides and oxynitrides, this method's mean error, and its root-mean-square error in a change, were: density 1% low and 5% (45 cases); Young's modulus 18% low and 21% (29 cases); index 1% high and 3% (34 cases); dielectric constant κ 3% low and 37% (76 cases); Tauc gap 13% low and 23% (31 cases, and 1 with no value). Over amorphous materials of all sorts, they were 1% high and 2% for 50 bond lengths, and 1% high and 13% for 53 coordination numbers. No formation energy or thermal conductivity was compared.", "properties": {"density": {"bar": "met", "least_change_taken_as_resolved": "12%"}, "Young's modulus": {"bar": "missed, with an error in a change of 21% (23% among films), against a bar of 11% and 64% for predicting no change", "least_change_taken_as_resolved": "26%"}, "refractive index": {"bar": "missed, with an error in a change of 4.1% among films, against a bar of 3.5% and 19% for predicting no change", "least_change_taken_as_resolved": "7%"}, "dielectric constant κ": {"bar": "missed, with an error in a change of 37% (45% among films), against a bar of 15% and 90% for predicting no change", "least_change_taken_as_resolved": "57%"}, "mean bond length": {"bar": "missed, with an error in a change of 2.7% among films, against a bar of 2% and 22% for predicting no change", "least_change_taken_as_resolved": "4%"}, "mean coordination number": {"bar": "missed, with an error in a change of 13% (15% among films), against a bar of 10% and 69% for predicting no change", "least_change_taken_as_resolved": "17%"}}}, "atoms_in_the_cell": {"Ga": 10, "O": 59, "Sn": 15, "Zn": 14}, "density_g_per_cm3": 6.027, "youngs_modulus_gpa": 113.111, "mean_coordination": 5.026, "mean_bond_length_angstrom": 2.0, "formation_energy_ev_per_atom": -1.766, "bulk_modulus_gpa": 107.285, "shear_modulus_gpa": 42.706, "failures": [], "structure_from_the_learned_potential": {"cubic_cell_side_angstrom": 10.622, "positions_angstrom": {"Ga": [[2.784, 9.047, 2.543], [5.198, 6.487, 5.672], [3.501, 5.547, 1.486], [8.097, 2.151, 1.94], [7.997, 9.705, 8.134], [10.437, 9.255, 9.695], [0.968, 3.126, 8.768], [2.397, 5.708, 4.152], [3.648, 3.427, 9.893], [2.338, 8.237, 6.116]], "O": [[1.705, 1.595, 2.241], [3.186, 5.193, 10.337], [7.409, 5.01, 8.507], [4.551, 5.554, 7.242], [9.724, 3.1, 8.889], [2.89, 3.225, 8.159], [4.154, 1.899, 0.287], [1.751, 2.681, 10.438], [9.483, 4.528, 5.802], [6.125, 7.809, 4.759], [5.638, 9.762, 9.927], [2.002, 7.612, 4.341], [3.75, 10.209, 3.636], [4.782, 10.445, 6.605], [2.05, 1.845, 5.414], [7.37, 2.729, 6.686], [4.669, 2.519, 3.512], [0.965, 9.318, 2.475], [8.64, 8.61, 3.189], [3.4, 9.822, 0.964], [6.112, 8.719, 1.843], [6.353, 4.882, 5.501], [1.151, 1.45, 7.917], [3.441, 0.238, 8.78], [5.154, 4.841, 1.782], [1.452, 7.205, 7.292], [4.125, 8.023, 6.422], [0.942, 4.946, 8.245], [3.476, 7.383, 1.792], [6.002, 6.756, 10.333], [6.808, 0.903, 1.267], [9.09, 0.804, 2.94], [7.461, 2.991, 3.514], [0.72, 7.763, 10.162], [9.814, 1.832, 6.036], [7.404, 3.467, 0.646], [8.652, 6.085, 0.049], [9.737, 2.468, 1.058], [9.24, 7.204, 7.976], [4.836, 2.408, 6.61], [2.077, 10.007, 6.444], [8.512, 9.02, 9.966], [10.248, 9.785, 4.983], [10.418, 3.712, 3.491], [0.612, 0.033, 0.013], [0.245, 4.767, 0.461], [5.441, 3.433, 9.288], [7.897, 10.353, 6.289], [3.638, 7.947, 9.344], [6.418, 0.331, 4.352], [6.68, 8.354, 7.907], [7.156, 0.797, 8.475], [4.217, 5.635, 4.272], [7.496, 5.635, 3.141], [2.226, 4.745, 2.559], [9.881, 6.937, 5.157], [9.879, 10.044, 8.067], [1.57, 4.943, 5.586], [10.451, 6.509, 2.651]], "Sn": [[6.321, 1.046, 6.363], [8.321, 10.207, 4.312], [4.718, 9.128, 8.166], [10.607, 8.185, 3.756], [0.859, 3.366, 1.736], [9.298, 5.381, 3.911], [2.532, 0.707, 10.609], [9.053, 4.116, 10.431], [5.787, 4.24, 3.607], [5.958, 4.105, 7.41], [10.425, 6.035, 6.926], [3.099, 1.379, 7.122], [0.296, 0.249, 6.531], [7.637, 6.923, 9.124], [4.755, 8.263, 0.42]], "Zn": [[6.951, 7.477, 3.031], [2.088, 6.714, 9.25], [5.452, 0.958, 2.688], [7.302, 9.711, 0.684], [5.876, 1.319, 10.076], [8.489, 2.929, 5.105], [0.619, 3.206, 5.277], [0.085, 0.408, 1.919], [2.991, 1.528, 3.747], [10.411, 6.658, 0.735], [8.704, 1.941, 7.889], [6.101, 4.804, 0.061], [2.737, 4.961, 7.173], [4.993, 9.322, 4.815]]}}, "structure_relaxed_by_dft": {"cubic_cell_side_angstrom": 10.612, "positions_angstrom": {"Ga": [[2.77, 9.025, 2.561], [5.213, 6.489, 5.673], [3.503, 5.536, 1.475], [8.073, 2.141, 1.937], [7.994, 9.682, 8.117], [10.432, 9.238, 9.686], [0.97, 3.128, 8.756], [2.395, 5.713, 4.132], [3.642, 3.415, 9.885], [2.341, 8.239, 6.105]], "O": [[1.704, 1.583, 2.235], [3.19, 5.192, 10.309], [7.389, 5.007, 8.522], [4.559, 5.548, 7.248], [9.713, 3.115, 8.878], [2.892, 3.218, 8.14], [4.154, 1.892, 0.309], [1.754, 2.682, 10.429], [9.476, 4.522, 5.807], [6.144, 7.817, 4.756], [5.631, 9.752, 9.916], [2.013, 7.626, 4.318], [3.761, 10.217, 3.622], [4.78, 10.433, 6.61], [2.056, 1.872, 5.412], [7.37, 2.724, 6.674], [4.666, 2.507, 3.489], [0.949, 9.31, 2.471], [8.63, 8.595, 3.168], [3.391, 9.81, 0.977], [6.094, 8.727, 1.853], [6.36, 4.878, 5.494], [1.144, 1.445, 7.908], [3.424, 0.235, 8.774], [5.155, 4.822, 1.774], [1.428, 7.235, 7.288], [4.128, 8.009, 6.418], [0.954, 4.961, 8.242], [3.473, 7.371, 1.807], [5.984, 6.755, 10.337], [6.792, 0.893, 1.262], [9.071, 0.806, 2.952], [7.452, 2.996, 3.507], [0.733, 7.748, 10.166], [9.809, 1.831, 6.032], [7.389, 3.438, 0.617], [8.644, 6.086, 0.067], [9.728, 2.466, 1.064], [9.221, 7.197, 7.979], [4.831, 2.404, 6.595], [2.087, 10.019, 6.414], [8.506, 8.996, 9.958], [10.229, 9.775, 4.979], [10.411, 3.714, 3.488], [0.61, 0.032, 0.014], [0.249, 4.767, 0.464], [5.441, 3.393, 9.262], [7.89, 10.332, 6.279], [3.624, 7.938, 9.338], [6.403, 0.338, 4.349], [6.666, 8.327, 7.899], [7.148, 0.792, 8.461], [4.221, 5.629, 4.275], [7.487, 5.622, 3.127], [2.231, 4.724, 2.552], [9.86, 6.939, 5.162], [9.881, 10.019, 8.05], [1.567, 4.967, 5.583], [10.451, 6.492, 2.667]], "Sn": [[6.319, 1.043, 6.358], [8.296, 10.182, 4.302], [4.717, 9.114, 8.165], [10.591, 8.179, 3.757], [0.862, 3.357, 1.734], [9.28, 5.377, 3.92], [2.531, 0.704, 10.606], [9.046, 4.12, 10.428], [5.773, 4.225, 3.602], [5.961, 4.092, 7.395], [10.414, 6.041, 6.926], [3.098, 1.374, 7.112], [0.294, 0.247, 6.52], [7.623, 6.921, 9.135], [4.74, 8.264, 0.427]], "Zn": [[6.937, 7.46, 3.008], [2.081, 6.693, 9.231], [5.393, 0.891, 2.661], [7.292, 9.706, 0.673], [5.9, 1.376, 10.07], [8.492, 2.908, 5.085], [0.618, 3.219, 5.275], [0.066, 0.406, 1.919], [2.981, 1.554, 3.745], [10.406, 6.659, 0.754], [8.711, 1.939, 7.877], [6.094, 4.795, 0.048], [2.751, 4.946, 7.151], [4.994, 9.323, 4.808]]}}, "run_times": ["melt and quench on the learned potential PET-MAD-S 1.6 (with VASP's single points, to correct its pressure), 6 runs (96 to 103 atoms): 2,123 to 4,684 s each on 16 vCPUs (AMD EPYC, Intel Xeon).", "r²SCAN+rVV10 relaxation in VASP, 6 runs (96 to 103 atoms): 1,017 to 2,781 s each on 16 vCPUs (AMD EPYC, Intel Xeon).", "r²SCAN response to a field in VASP, 4 runs (96 to 103 atoms): 2,172 to 4,005 s each on 16 vCPUs (AMD EPYC).", "r²SCAN+rVV10 force constants in VASP, 4 runs (96 to 103 atoms): 1,193 to 2,295 s each on 16 vCPUs (AMD EPYC, Intel Xeon).", "r²SCAN+rVV10 elastic constants in VASP, 6 runs (96 to 103 atoms): 2,388 to 3,957 s each on 16 vCPUs (AMD EPYC, Intel Xeon).", "HSE06 levels in VASP, 4 runs (96 to 103 atoms): 274 to 422 s each on 16 vCPUs (AMD EPYC, Intel Xeon).", "r²SCAN optical spectrum in VASP, 4 runs (96 to 103 atoms): 1,122 to 2,092 s each on 16 vCPUs (AMD EPYC, Intel Xeon)."]}